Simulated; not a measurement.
{"formula": "Y2Mo4O15", "space_group": "P2_1/c", "property": "relaxed structure and ground state", "method": {"name": "r²SCAN+rVV10", "program": "dft", "in_general": "The crystal is relaxed with density functional theory in a plane-wave PAW code, using r²SCAN+rVV10, with spin. That is r²SCAN, a meta-GGA functional, with the nonlocal rVV10 term for dispersion forces. DFT starts from a learned potential's guess (PET-MAD or PET-OMat) where that lies near the starting structure, and from the starting structure too where the guess goes far. A few collinear magnetic orders are tried wherever a moment survives, and the relaxation keeps the starting symmetry unless such an order lowers it. All this is at 0 K, for perfectly ordered crystals, without zero-point energy, spin–orbit coupling or a Hubbard U."}, "values": {"volume_Å3_per_atom": 15.55, "density_g_per_cm3": 4.08, "formation_energy_eV_per_atom": -2.618, "cohesive_energy_eV_per_atom": 6.21, "band_gap_eV": 3.76, "least_direct_gap_eV": 3.8, "magnetic_order": "none"}, "structure": {"cell": {"a": 6.747, "b": 9.588, "c": 10.484, "beta": 105.64}, "sites": [["Y", "4e", 0.2856, 0.0223, 0.7232], ["Mo", "4e", 0.1203, 0.0986, 0.1554], ["Mo", "4e", 0.4193, 0.7441, 0.9887], ["O", "2a", 0, 0, 0], ["O", "4e", 0.0603, 0.0319, 0.2957], ["O", "4e", 0.1072, 0.2201, 0.6426], ["O", "4e", 0.2513, 0.6336, 0.3839], ["O", "4e", 0.2794, 0.6555, 0.0827], ["O", "4e", 0.3809, 0.0614, 0.1792], ["O", "4e", 0.3749, 0.169, 0.9004], ["O", "4e", 0.4834, 0.1252, 0.6061]], "relaxed_in": "r²SCAN+rVV10", "starting_structure": "a measured one from the Crystallography Open Database", "before_relaxation": {"space_group": "P2_1/c", "cell": {"a": 6.819, "b": 9.591, "c": 10.53, "beta": 105.59}, "sites": [["Y", "4e", 0.2874, 0.023, 0.7232], ["Mo", "4e", 0.1211, 0.0951, 0.1561], ["Mo", "4e", 0.4183, 0.7432, 0.9887], ["O", "2a", 0, 0, 0], ["O", "4e", 0.0547, 0.028, 0.2933], ["O", "4e", 0.1112, 0.2242, 0.6464], ["O", "4e", 0.2545, 0.6345, 0.3824], ["O", "4e", 0.2776, 0.6528, 0.0796], ["O", "4e", 0.3781, 0.0569, 0.1832], ["O", "4e", 0.3824, 0.1682, 0.8995], ["O", "4e", 0.4782, 0.127, 0.6028]]}}, "measured": ["Measured at an unlisted temperature: a = 6.819 Å, b = 9.591 Å, c = 10.530 Å and β = 105.59° (Laufer et al., New Journal of Chemistry, 2013; COD 7054112). The relaxed volume is 1.5% smaller. In the measured cell, the relaxed fractional coordinates put every atom within 0.07 Å of its measured place."], "notes_on_the_results": {"notes": ["Relaxed Y₂Mo₄O₁₅: space group P2_1/c, 42 atoms in the primitive cell, 15.55 Å³ per atom, 4.08 g/cm³", "Neighbours: Y has 7 O at 2.25 to 2.35 Å. Mo1 has 5 O (4 at 1.74 to 1.87 and 1 at 2.45 Å). Mo2 has 4 O (1 at 1.75, 2 at 1.76 and 1 at 1.79 Å) [MoO₄ tetrahedron]. O1 has 2 Mo at 1.87 Å (180° apart). O2, O3, O5, O6, O7 and O8 have 1 Mo at 1.74 to 1.76 Å and 1 Y at 2.25 to 2.35 Å. O4 has 2 Mo at 1.79 and 2.45 Å and 1 Y at 2.31 Å. The shortest Y–Mo distance is 3.51 Å and Mo–Mo 3.74 Å.", "Formation energy: −2.618 eV per atom, from hcp Y (space group P6_3/mmc, ferromagnetic in r²SCAN+rVV10, unlike the real metal; the moments lower it by about 40 meV per atom), bcc Mo (space group Im-3m) and O₂ molecules.", "Magnetism: no moments survive from a start with parallel spins.", "Band gap (r²SCAN+rVV10): 3.76 eV, indirect, from the zone-boundary point k = (0.5, 0, −0.5) to Γ. The least direct gap is 3.80 eV, at the zone-boundary point k = (0.5, 0, 0). Here k is in the reciprocal axes of the conventional cell."]}, "run_times": {"this_calculation": ["The learned potential PET-MAD, first guess at the structure, which DFT may not use (42 atoms): 17 s on 4 vCPUs (AMD EPYC).", "r²SCAN+rVV10 single point, 2 runs (42 atoms): 21 s (20 k-points, spin-polarised) and 44 s (60 k-points) on 16 vCPUs (Intel Xeon).", "r²SCAN+rVV10 relaxation (42 atoms, 20 k-points, 6 steps): 11 s on 16 vCPUs (AMD EPYC).", "r²SCAN+rVV10 single point with band energies, 2 runs (42 atoms, 20 k-points): 12 s (bands at 16 k-points) and 20 s (bands at 47 k-points) on 16 vCPUs.", "Together these used 30 vCPU-minutes."]}}